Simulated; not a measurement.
{"formula": "LaInIrO6", "space_group": "P-31c", "property": "electric field gradients and quadrupole couplings", "method": {"name": "r²SCAN", "program": "dft", "known_error": "These runs use the DFT code's usual PAW data, as the ground state did."}, "notes": ["The gradients are for atoms at rest. Vzz is the tensor's principal value of largest size. A coupling is the size of eQVzz/h, for the isotope's tabulated quadrupole moment Q (Stone, IAEA, INDC(NDS)-0833, 2021).", "Spin–orbit coupling is left out, which can move the gradients at and beside In and Ir. In our tests it moved some heavy elements' by next to nothing, and Bi's in Bi₂Se₃ by over half.", "The gradient at Ir depends on how its open d shell is filled, which spin–orbit coupling, left out here, can change. In our tests on four salts of Fe with nearly degenerate d orbitals, the splittings were mostly 1.6 to 3 times too large.", "The remaining notes are on the crystal's structure and ground state.", "The magnetic orders were compared without spin–orbit coupling, which is strong on Ir, and can change which is lowest.", "r²SCAN can choose the wrong magnetic order, or give one to a crystal that really has none."], "caution": "Some of these results are doubtful; see the notes after them.", "structure": {"cell": {"a": 5.408, "c": 10.142}, "sites": [["La", "2b", 0, 0, 0], ["In", "2c", "1/3", "2/3", 0.25], ["Ir", "2d", "2/3", "1/3", 0.25], ["O", "12i", 0.0323, 0.3807, 0.6421]], "relaxed_in": "r²SCAN", "starting_structure": "a calculated one from the Alexandria database"}, "values": {"sites": {"La": {"Vzz_1e21_V_per_m2": -3.11, "asymmetry": 0.17, "isotope": "139La", "quadrupole_coupling_size_MHz": 15.5, "highest_NQR_line_MHz": 3.31}, "In": {"Vzz_1e21_V_per_m2": 5.92, "asymmetry": 0.05, "isotope": "115In", "quadrupole_coupling_size_MHz": 111, "highest_NQR_line_MHz": 18.4}, "Ir": {"Vzz_1e21_V_per_m2": 0.94, "asymmetry": 1.0, "isotope": "191Ir", "quadrupole_coupling_size_MHz": 18.5, "highest_NQR_line_MHz": 10.7}, "O": {"Vzz_1e21_V_per_m2": 6.86, "asymmetry": 0.35, "isotope": "17O", "quadrupole_coupling_size_MHz": 4.25, "highest_NQR_line_MHz": 1.24}}}, "ground_state": {"method": "r²SCAN", "program": "dft", "energy_above_hull_meV_per_atom": 42, "magnetic_order": "antiferromagnetic", "kind_of_order_is_decided_in_this_method": null}, "notes_on_the_results": {"notes": ["By Löwdin's projections in the DFT code, Ir's d orbitals hold 6.52 electrons, and dxy + dx²−y² − (dxz + dyz)/2 − dz² is −0.01, with z along the axis of Vzz. These counts move charge from anions to cations, so they compare only between sites with like neighbours, and to about 0.03 electron. A positive imbalance makes Vzz more positive, but uneven p orbitals, which aren't counted, often outweigh it.", "The gradient at Ir is less sure than the known error says.", "The gradients are those of the magnetic state, whose order, uneven filling of the orbitals or slight distortion can give a site a gradient or an asymmetry that the structure's symmetry forbids. Where it makes a site's atoms differ, the largest is given. Vzz runs from +6.54 to +6.86 at O. An NQR line leaves out the hyperfine field of that order, which would split it.", "Where the asymmetry is near 1, Vzz's sign and axis say little.", "The remaining notes are on the crystal's structure and ground state.", "The magnetic order is undecided, since the states that were compared may fill their orbitals differently.", "Without a U, the gap in r²SCAN of a compound with moments on an open d shell can be several times too narrow.", "We don't give a verdict on whether the magnetic order is decided, which is in doubt."]}, "run_times": {"this_property": ["r²SCAN single point with electric field gradients (36 atoms, 84 k-points, spin-polarised): 49 s on 16 vCPUs (Intel Xeon).", "r²SCAN single point (36 atoms, 84 k-points, spin-polarised): 46 s on 16 vCPUs (AMD EPYC).", "Together these used 25 vCPU-minutes."]}}